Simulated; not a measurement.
{"formula": "Ba2EuReO6", "space_group": "I4/m", "property": "band gap", "method": {"name": "HSE06, without phonons or spin–orbit coupling", "program": "dft", "known_error": "In our one test on a magnet of a 4d or 5d metal HSE06's gap was about 2 eV wider than the measured one, and in 44 magnetic insulators of 3d metals it missed by 0.7 eV on average."}, "notes": ["The least direct gap is taken within one spin.", "HSE06's band edges were sought on its k-mesh, at points where the ground state's bands lie at or near their edges, and where its own levels pointed to a narrower gap. So a place that symmetry doesn't fix is usually taken from those bands, and is only rough.", "HSE06 with spin–orbit coupling isn't set up here for magnets.", "Spin–orbit coupling, which is left out, splits a partly filled f shell, and may change this gap markedly.", "Coordinates of k are in the reciprocal axes of the conventional cell.", "The remaining notes are on the crystal's structure and ground state.", "r²SCAN can make the volume of a compound of divalent Eu 5% too small. It also binds trivalent Eu too weakly, by about 0.6 eV for each Eu atom beyond its usual error, in our test against measurement.", "The magnetic orders were compared without spin–orbit coupling, which is strong on Re, and can change which is lowest.", "r²SCAN can give a metal moments that are too large, or that the real one lacks, and can choose the wrong order."], "caution": "Some of these results are doubtful; see the notes after them.", "values": {"band_gap_eV": 0.37, "gap_type": "indirect", "valence_top_at": "zone-boundary point k = (0, 0, 1)", "conduction_bottom_at": "near k = (0.2, 0.2, 0.8)", "least_direct_gap_eV": 0.42, "least_direct_gap_at": "zone-boundary point k = (0, 0, 1)", "band_gap_with_spin_orbit_eV": null}, "structure": {"cell": {"a": 5.99, "c": 8.535}, "sites": [["Ba", "4d", 0, 0.5, 0.25], ["Eu", "2a", 0, 0, 0], ["Re", "2b", 0, 0, 0.5], ["O", "4e", 0, 0, 0.2726], ["O", "8h", 0.2407, 0.3058, 0]], "relaxed_in": "r²SCAN", "starting_structure": "a calculated one from the Open Quantum Materials Database"}, "ground_state": {"method": "r²SCAN", "program": "dft", "energy_above_hull_meV_per_atom": 0, "band_gap_eV": 0.0, "band_gap_with_spin_orbit_eV": 0.0, "magnetic_order": "ferromagnetic"}, "notes_on_the_results": {"notes": ["Both edges belong to the majority spin.", "HSE06 can hold up moments and open a false gap in a compound of a 4d or 5d metal that is really a metal, as many ruthenates and molybdates are.", "The remaining notes are on the crystal's structure and ground state.", "The crystal's relaxation began in space group P-1 with 10 atoms in the primitive cell, and ended within 0.03 Å of the higher symmetry of space group I4/m.", "Its Eu has a moment of about 6 μB, which marks it as trivalent, or nearly so. The real trivalent ion has no moment in its ground state, since its orbital moment, which is left out here, cancels its spin. r²SCAN also puts its one empty majority-spin 4f level at or just above the Fermi level, which closes any real gap or makes it far too narrow.", "r²SCAN puts europium's filled 4f states too high, which often closes a gap, and then makes its magnetic order unreliable. In that functional the crystal's electrons nearly fill whole bands, so the real one may well be a semiconductor."]}, "run_times": {"this_property": ["HSE06 single point with band energies, 3 runs (10 atoms, 5×5×5 k-mesh, spin-polarised): from 2.5 min to 4.5 min (both of those: bands at 18 k-points) on 16 vCPUs (Intel Xeon), summing to 11 min.", "PBEsol+U single point, 6 runs (10 atoms, 3×3×3 k-mesh, spin-polarised): 37 s to 1.7 min each on 4 vCPUs (Intel Xeon), summing to 5.5 min.", "PBEsol+U search for the lowest filling of the orbitals (10 atoms, 3×3×3 k-mesh, spin-polarised, light settings): 6.7 min on 4 vCPUs (Intel Xeon).", "PBEsol+U single point (10 atoms, 3×3×3 k-mesh, spin-polarised): 16 s on 4 vCPUs (Intel Xeon).", "Together these used 3.8 vCPU-hours."]}}